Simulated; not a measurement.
{"formula": "SiAsSe", "space_group": "Pnna", "property": "electric field gradients and quadrupole couplings", "method": {"name": "r²SCAN+rVV10", "program": "dft", "known_error": "In our tests on 74 crystals, 83 quadrupole couplings of various elements lay typically 10% from the measured ones, and within 25% four times in five, though small ones can be far off."}, "notes": ["The gradients are for atoms at rest. Vzz is the tensor's principal value of largest size. A coupling is the size of eQVzz/h, for the isotope's tabulated quadrupole moment Q (Stone, IAEA, INDC(NDS)-0833, 2021). A site's number counts its element's sites in the structure's order.", "The remaining notes are on the crystal's structure and ground state.", "The gap in r²SCAN+rVV10 is typically 20 to 30% too narrow, by our tests."], "caution": "Some of these results are doubtful; see the notes after them.", "structure": {"cell": {"a": 4.948, "b": 9.898, "c": 12.035}, "sites": [["Si", "4c", 0.25, 0, 0.2348], ["Si", "4d", 0.702, 0.25, 0.25], ["As", "8e", 0.0729, 0.5889, 0.8642], ["Se", "8e", 0.0638, 0.6531, 0.3846]], "relaxed_in": "r²SCAN+rVV10", "starting_structure": "a guess, made by putting other elements into another crystal's structure, and relaxing or resizing it with learned potentials"}, "values": {"sites": {"Si1": {"Vzz_1e21_V_per_m2": -1.44, "asymmetry": 1.0}, "Si2": {"Vzz_1e21_V_per_m2": -2.24, "asymmetry": 0.35}, "As": {"Vzz_1e21_V_per_m2": -15.6, "asymmetry": 0.84, "Vzz_axis": "at 61° to its shortest bond (to Si)", "isotope": "75As", "quadrupole_coupling_size_MHz": 117, "highest_NQR_line_MHz": 65.1}, "Se": {"Vzz_1e21_V_per_m2": -30.6, "asymmetry": 0.44}}}, "ground_state": {"method": "r²SCAN+rVV10", "program": "dft", "energy_above_hull_meV_per_atom": 0, "magnetic_order": "none"}, "notes_on_the_results": {"notes": ["By Löwdin's projections, As's p orbital along the axis of Vzz holds 1.35 electrons, and the two across it 1.02 each on average. These counts move charge from anions to cations, so they compare only between sites with like neighbours, and to about 0.03 electron. In our tests such counts followed large changes of a gradient, but not always those of about 10%.", "Where the asymmetry is near 1, Vzz's sign and axis say little."]}, "run_times": {"this_property": ["r²SCAN+rVV10 single point with electric field gradients (24 atoms, 72 k-points): 21 s on 16 vCPUs (AMD EPYC).", "r²SCAN+rVV10 single point (24 atoms, 72 k-points): 29 s on 16 vCPUs (AMD EPYC).", "Together these used 13 vCPU-minutes."]}}